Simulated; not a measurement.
{"formula": "K3Ac2PuO6", "space_group": "C2/m", "property": "effective masses", "method": {"name": "r²SCAN without spin–orbit coupling or phonons, as the bare bands' conductivity masses, averaged over each edge's carriers at 300 K", "program": "The DFT code and BoltzTraP2 26.3.1"}, "notes": ["A carrier's mass is the harmonic mean over directions.", "The distance to the next band is the least at one k-point, among the states within 0.1 eV of the edge.", "The masses are averaged over magnetic domains.", "The moments are held in their order, which a real crystal may have lost at 300 K. Another order, even of nearly the same energy, can halve or double a heavy mass.", "Values are capped at 50 mₑ. A heavier mass is only rough, and the interpolation's noise can make it far too light.", "In reality an actinide's 5f bands are much changed by spin–orbit coupling and by correlation, which are left out, so the figures for any edge that is made of them are only a rough guide.", "The remaining notes are on the crystal's structure and ground state.", "A partly filled 5f shell has several states in r²SCAN, and a calculation can end in one that is up to 0.1 eV per atom above the lowest, with another gap and another ranking of the magnetic orders.", "r²SCAN puts the filled 5f levels of plutonium too high and the empty ones too low, so the real gap may be much wider than r²SCAN's, as it was by 1.5 to 2 eV in our tests of three dioxides.", "With spin–orbit coupling a gap in r²SCAN is usually too narrow, so it needn't be nearer the real one than the gap without.", "r²SCAN can choose the wrong magnetic order, or give one to a crystal that really has none."], "caution": "Some of these results are doubtful; see the notes after them.", "values": {"electron_mass_mₑ": 1.1, "electron_masses_by_direction_mₑ": {"at 5° from a": 0.87, "at 5° from the normal to the ab plane": 1.1, "along b": 1.9}, "electron_density_of_states_mass_mₑ": 0.8, "effective_density_of_conduction_states_at_300_K_per_cm3": 1.8e+19, "distance_to_the_next_conduction_band_of_its_spin_eV": 0.06, "hole_mass_mₑ": "over 50", "hole_masses_by_direction_mₑ": {"along [101]": "over 50", "along b": "over 50", "at 2° from [10−1]": "over 50"}, "hole_density_of_states_mass_mₑ": 23, "effective_density_of_valence_states_at_300_K_per_cm3": 2.8e+21, "distance_to_the_next_valence_band_of_its_spin_eV": 0.1}, "structure": {"cell": {"a": 6.538, "b": 11.283, "c": 6.619, "beta": 109.3}, "sites": [["K", "2a", 0, 0, 0], ["K", "4g", 0, 0.3389, 0], ["Ac", "4h", 0, 0.1667, 0.5], ["Pu", "2d", 0, 0.5, 0.5], ["O", "4i", 0.2455, 0, 0.6953], ["O", "8j", 0.2242, 0.3413, 0.695]], "relaxed_in": "r²SCAN", "starting_structure": "a calculated one from the Alexandria database"}, "ground_state": {"method": "r²SCAN", "program": "dft", "energy_above_hull_meV_per_atom": 31, "magnetic_order": "antiferromagnetic", "kind_of_order_is_decided_in_this_method": false}, "notes_on_the_results": {"notes": ["Holes: 200 mₑ along [101], 740 along b and 1300 at 2° from [10−1], with a harmonic mean of 420. Their density-of-states mass, with all bands and valleys, is 23.3 mₑ. At the edge's own wavevector, the next band of its spin lies 0.15 eV lower. Among the states within 0.1 eV of the edge, that vertical distance falls to about 0.10 eV.", "The gap of these bands, 1.00 eV, is well under HSE06's, 2.37, so their edges may be other states than the real ones, or have other shapes.", "The magnetic cell is twice as large as the crystal's primitive cell. That folds the bands, so the next band can be the same one, brought from another wavevector.", "The remaining notes are on the crystal's structure and ground state.", "The ground state's moments on plutonium are the spins alone, without the orbital moments that spin–orbit coupling brings. The real moments on plutonium, and their order, may be quite different, or they may vanish.", "The magnetic order is undecided, since the lowest states are too close to rank with confidence.", "The gap depends on the order: in r²SCAN and on the same k-points, another state, with a net moment of 5.0 μB per formula unit, has a gap that is 0.10 eV narrower."], "on_the_method": {"known_error": "We have no test on magnets or on bands as narrow as its holes', whose masses depend strongly on the functional, and whose real carriers often hop as small polarons."}}, "run_times": {"this_property": ["r²SCAN single point with band energies, 6 runs (24 atoms, 96 k-points, spin-polarised): from 3.5 min (bands at 54 k-points) to 11 min (bands at 320 k-points) on 16 vCPUs (Intel Xeon), summing to 38 min.", "BoltzTraP2, band interpolation and Boltzmann transport (24 atoms, 14 bands, 457 irreducible k-points): 36 s on 4 vCPUs (Intel Xeon).", "Together these used 10 vCPU-hours."]}}